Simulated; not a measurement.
{"formula": "La2Ge", "space_group": "P-62m", "property": "a calculation that gave no result", "of": {"calculation": "magnetocrystalline anisotropy", "settings": {"functional": "r2SCAN", "self-consistent": false}}, "method": {"name": "magnetocrystalline anisotropy, for the crystal as relaxed in r²SCAN", "program": "dft"}, "notes": ["The remaining notes are on the crystal's structure and ground state.", "r²SCAN can give a metal moments that are too large, or that the real one lacks, and can choose the wrong order."], "structure": {"cell": {"a": 8.391, "c": 4.546}, "sites": [["La", "3f", 0.41, 0, 0], ["La", "3g", 0.741, 0, 0.5], ["Ge", "1a", 0, 0, 0], ["Ge", "2d", "1/3", "2/3", 0.5]], "relaxed_in": "r²SCAN", "starting_structure": "a calculated one from the Open Quantum Materials Database"}, "ground_state": {"method": "r²SCAN", "program": "dft", "energy_above_hull_meV_per_atom": 24, "magnetic_order": "ferromagnetic"}, "notes_on_the_results": {"notes": ["The anisotropy is not settled, since the spins' response to spin–orbit coupling could not be solved."]}, "run_times": {"this_calculation": ["r²SCAN single point with force-theorem magnetic anisotropy, stopped by an error (9 atoms, 200 k-points, spin-polarised): 79 s on 16 vCPUs (Intel Xeon)."]}}